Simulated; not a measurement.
{"material": "amorphous Ho₀.₇Si₀.₃O₁.₄₁N₀.₁₆ on Ge", "family": "amorphous insulators on silicon, germanium and other cubic channels", "design": {"channel": "Ge", "host": "Ho", "guest": "Si", "share": 0.3, "nitrogen": 0.1}, "what": "one periodic stack of amorphous Ho₀.₇Si₀.₃O₁.₄₁N₀.₁₆ and Ge(001), with two interfaces", "formula": "Ho35Ge88N9O85Si15", "method": "A stack is periodic, with two abrupt interfaces on Ge(001), and has no native oxide, interlayer, hydrogen or fixed charge. The insulator has just enough extra anions to take the electrons of the faces' cut bonds. The insulator was melted and quenched between the faces by the learned potential PET-MAD, with every mass set to 25 u, under restraints that keep the channel whole, its back bonds free of anions, the anions apart and the film unpolarised. Then r²SCAN relaxed it for up to about eight steps at one k-point, with the channel's inner planes held, and lined up the two sides by the potentials at their atoms. The insulator's edges are medians over 6 cells of the glass alone, which PET-MAD quenched and r²SCAN relaxed. They are from PBE0 with 1/ε∞ of exact exchange, in one snapshot of PET-MAD's zero-point and 300 K vibrations. The channel's edges are HSE06's at r²SCAN's lattice, with the valence edge raised as spin–orbit coupling raises r²SCAN's. The code is our DFT code, but for the channel's lattice and spin–orbit shift and the glass's ε∞, which are VASP's.", "check_against_measurements": {"summary": "This method failed its check, against internal photoemission from one group on 12 channels and photoemission from seven groups on silicon. Between channels, a change in the insulator's conduction edge over the channel's valence edge was 0.68 eV off (root mean square), where 0.5 was allowed and predicting no change gives 0.70. A change of insulator was 0.69 eV off for electrons, against 0.64, and 0.87 for holes, against 0.92. Without silica, both were about twice as far off as predicting no change. Against internal photoemission, the conduction edges of insulators other than silica lay 0.5 eV too low on silicon, on average, and 0.5 eV too high on germanium. Barriers for holes were 0.7 eV too high on average, and Al₂O₃'s and HfO₂'s on silicon 0.9 to 2.3 eV too high. Nine of the alloy channels weren't compared, SiGe among them. The channel's gap, which the barrier for electrons subtracts, is unchecked, as are the density, the permittivity and the bonds.", "properties": {}}, "known_limit": "Where our DFT code holds a lanthanide's 4f shell in the core, it uses pslibrary's PAW files with an added f projector. That projector was set by agreement with VASP, so a repeat in VASP isn't wholly independent.", "caveats": ["The potential feels no long-range field, and it sets where the ions near the interface end up, and so the interface's dipole. Melting eight pairs again in r²SCAN moved their mean barriers by up to 0.7 eV, and the standard errors leave that out.", "A stack has a gap if r²SCAN gives it over 0.3 eV at its one k-point. The others are averaged in, and the mean is unsound if they are the majority.", "The learned potential treated Ho as Y. DFT has Ho with its 4f shell in the core, so the edges leave out any 4f levels.", "By our own rule, a cell is partly crystallised if its cations' strongest Bragg peak is over half a perfect crystal's. Glassy ones have 0.15 to 0.4 of it, and some lie between.", "The hybrid's gaps of these glasses can miss those of real films by about 2 eV either way. Silica's is 9.9 eV against a measured 8.9 (Afanas'ev and Stesmans, 2000)."], "this_stack": {"electron_barrier_ev": 3.187, "hole_barrier_ev": 1.785, "r2scan_gap_at_one_k_point_ev": 0.129}, "mean_of_all_stacks": {"electron_barrier_ev": 2.569, "hole_barrier_ev": 2.404, "percent_with_a_gap": 90.0}, "partly_crystallised": false, "strongest_bragg_peak_of_the_cations": 0.181, "mean_atom_of_the_channel_faces": {"bonds_to_insulator_anions": 2.0, "bonds_to_insulator_cations": 0.125, "bonds_along_the_face": 0.0, "share_with_under_four_bonds": 0.0}, "largest_force_left_ev_angstrom": 0.071, "quench_ps": 13.8, "structure_from_learned_potential": {"lattice_angstrom": [[11.361, 0.0, 0.0], [0.0, 11.361, 0.0], [0.0, 0.0, 32.176]], "sites_fractional": [["Ge", 0.0396, 0.0265, 0.4464], ["Ge", 0.2384, 0.2456, 0.4465], ["Ge", 0.984, 0.4913, 0.4585], ["Ge", 0.258, 0.7576, 0.4362], ["Ge", 0.4834, 0.9718, 0.4523], ["Ge", 0.7566, 0.2838, 0.4447], ["Ge", 0.5229, 0.5239, 0.4422], ["Ge", 0.7437, 0.7357, 0.4382], ["Ge", 0.1174, 0.3829, 0.4016], ["Ge", 0.3798, 0.123, 0.4044], ["Ge", 0.1288, 0.8849, 0.3961], ["Ge", 0.3817, 0.6258, 0.3957], ["Ge", 0.6245, 0.3813, 0.3957], ["Ge", 0.8785, 0.1304, 0.4051], ["Ge", 0.6171, 0.8737, 0.3998], ["Ge", 0.891, 0.6224, 0.3996], ["Ge", 0.0008, 0.2515, 0.3557], ["Ge", 0.2579, 0.0078, 0.3541], ["Ge", 0.0035, 0.7535, 0.3541], ["Ge", 0.2491, 0.4971, 0.3548], ["Ge", 0.4985, 0.2473, 0.3556], ["Ge", 0.7514, 0.0024, 0.3579], ["Ge", 0.5021, 0.7522, 0.3522], ["Ge", 0.7567, 0.5046, 0.3538], ["Ge", 0.125, 0.125, 0.3089], ["Ge", 0.375, 0.375, 0.3089], ["Ge", 0.125, 0.625, 0.3089], ["Ge", 0.375, 0.875, 0.3089], ["Ge", 0.625, 0.125, 0.3089], ["Ge", 0.875, 0.375, 0.3089], ["Ge", 0.625, 0.625, 0.3089], ["Ge", 0.875, 0.875, 0.3089], ["Ge", 0.0, 0.0, 0.2648], ["Ge", 0.25, 0.25, 0.2648], ["Ge", 0.0, 0.5, 0.2648], ["Ge", 0.25, 0.75, 0.2648], ["Ge", 0.5, 0.0, 0.2648], ["Ge", 0.75, 0.25, 0.2648], ["Ge", 0.5, 0.5, 0.2648], ["Ge", 0.75, 0.75, 0.2648], ["Ge", 0.125, 0.375, 0.2207], ["Ge", 0.375, 0.125, 0.2207], ["Ge", 0.125, 0.875, 0.2207], ["Ge", 0.375, 0.625, 0.2207], ["Ge", 0.625, 0.375, 0.2207], ["Ge", 0.875, 0.125, 0.2207], ["Ge", 0.625, 0.875, 0.2207], ["Ge", 0.875, 0.625, 0.2207], ["Ge", 0.0, 0.25, 0.1765], ["Ge", 0.25, 0.0, 0.1765], ["Ge", 0.0, 0.75, 0.1765], ["Ge", 0.25, 0.5, 0.1765], ["Ge", 0.5, 0.25, 0.1765], ["Ge", 0.75, 0.0, 0.1765], ["Ge", 0.5, 0.75, 0.1765], ["Ge", 0.75, 0.5, 0.1765], ["Ge", 0.125, 0.125, 0.1324], ["Ge", 0.375, 0.375, 0.1324], ["Ge", 0.125, 0.625, 0.1324], ["Ge", 0.375, 0.875, 0.1324], ["Ge", 0.625, 0.125, 0.1324], ["Ge", 0.875, 0.375, 0.1324], ["Ge", 0.625, 0.625, 0.1324], ["Ge", 0.875, 0.875, 0.1324], ["Ge", 0.0023, 0.9997, 0.0865], ["Ge", 0.2567, 0.2415, 0.087], ["Ge", 0.0038, 0.4991, 0.0902], ["Ge", 0.2476, 0.7574, 0.09], ["Ge", 0.5047, 0.9924, 0.0855], ["Ge", 0.7494, 0.2521, 0.0877], ["Ge", 0.5108, 0.4894, 0.0903], ["Ge", 0.7532, 0.7518, 0.0862], ["Ge", 0.1273, 0.3717, 0.0481], ["Ge", 0.372, 0.1081, 0.0395], ["Ge", 0.1345, 0.8823, 0.0415], ["Ge", 0.3803, 0.6228, 0.0571], ["Ge", 0.642, 0.387, 0.0405], ["Ge", 0.8746, 0.1261, 0.0447], ["Ge", 0.6374, 0.875, 0.0384], ["Ge", 0.8886, 0.6276, 0.0453], ["Ge", 0.99, 0.2665, 0.0042], ["Ge", 0.2372, 0.9966, 0.9831], ["Ge", 0.0304, 0.7357, 0.9998], ["Ge", 0.2496, 0.5165, 0.0122], ["Ge", 0.5214, 0.2329, 0.006], ["Ge", 0.7518, 0.0245, 0.9915], ["Ge", 0.511, 0.7149, 0.0093], ["Ge", 0.8003, 0.4968, 0.9939], ["Ho", 0.1939, 0.028, 0.8805], ["O", 0.1453, 0.4653, 0.813], ["O", 0.3487, 0.6532, 0.5492], ["O", 0.4531, 0.3522, 0.6533], ["O", 0.9246, 0.5737, 0.5071], ["O", 0.8079, 0.019, 0.8339], ["O", 0.6544, 0.9723, 0.7441], ["Si", 0.1906, 0.9015, 0.7834], ["Ho", 0.1725, 0.6555, 0.8186], ["O", 0.2245, 0.2163, 0.8571], ["O", 0.6613, 0.7457, 0.722], ["Si", 0.1174, 0.4001, 0.7694], ["O", 0.6556, 0.6096, 0.4581], ["Ho", 0.9298, 0.8802, 0.8248], ["O", 0.1556, 0.6286, 0.9883], ["O", 0.0833, 0.9947, 0.7909], ["O", 0.2168, 0.3136, 0.9491], ["Ho", 0.2386, 0.717, 0.9303], ["Ho", 0.1951, 0.6492, 0.6026], ["Ho", 0.6882, 0.8619, 0.5369], ["Si", 0.9527, 0.8624, 0.6161], ["O", 0.3471, 0.4822, 0.9702], ["O", 0.1483, 0.1261, 0.4684], ["O", 0.7983, 0.3823, 0.566], ["Ho", 0.8719, 0.6022, 0.7676], ["Ho", 0.2717, 0.1802, 0.5499], ["O", 0.1377, 0.6291, 0.8849], ["O", 0.4308, 0.1919, 0.7565], ["O", 0.3668, 0.1254, 0.6599], ["O", 0.7569, 0.046, 0.5524], ["O", 0.9308, 0.6504, 0.706], ["Ho", 0.9999, 0.7599, 0.5124], ["Ho", 0.3206, 0.8438, 0.5357], ["Ho", 0.1505, 0.1094, 0.6432], ["Si", 0.8063, 0.3941, 0.6168], ["Si", 0.6859, 0.84, 0.7587], ["O", 0.3878, 0.9826, 0.8679], ["O", 0.0048, 0.9741, 0.8884], ["N", 0.1547, 0.0874, 0.9496], ["Si", 0.4522, 0.7377, 0.6691], ["O", 0.5617, 0.0311, 0.8199], ["O", 0.1447, 0.7814, 0.5521], ["O", 0.4319, 0.6449, 0.7074], ["Ho", 0.8445, 0.1223, 0.8872], ["Si", 0.1054, 0.2236, 0.9459], ["O", 0.061, 0.7777, 0.632], ["Ho", 0.0177, 0.3899, 0.5555], ["Si", 0.3413, 0.2992, 0.8538], ["Ho", 0.0386, 0.8112, 0.6997], ["O", 0.8653, 0.8052, 0.8872], ["O", 0.4899, 0.4173, 0.7403], ["O", 0.2994, 0.298, 0.494], ["O", 0.8981, 0.8401, 0.5691], ["Ho", 0.9467, 0.0524, 0.551], ["O", 0.0676, 0.2386, 0.6816], ["Ho", 0.7633, 0.0955, 0.6783], ["Ho", 0.5146, 0.6546, 0.5837], ["O", 0.1092, 0.9921, 0.6955], ["Ho", 0.7219, 0.1303, 0.7855], ["N", 0.0209, 0.789, 0.9476], ["N", 0.634, 0.1351, 0.9794], ["O", 0.9957, 0.0019, 0.614], ["N", 0.4684, 0.2707, 0.9519], ["O", 0.945, 0.4332, 0.6221], ["O", 0.3968, 0.7351, 0.8852], ["O", 0.7994, 0.8017, 0.484], ["Ho", 0.4608, 0.9878, 0.6159], ["Si", 0.3506, 0.3662, 0.9386], ["O", 0.5622, 0.0622, 0.9055], ["N", 0.3538, 0.4081, 0.8891], ["O", 0.6003, 0.033, 0.6568], ["O", 0.0664, 0.2028, 0.5606], ["N", 0.5473, 0.9989, 0.5013], ["Ho", 0.7579, 0.6664, 0.6719], ["N", 0.8001, 0.5801, 0.9471], ["Ho", 0.2707, 0.5123, 0.5081], ["O", 0.5918, 0.6, 0.9848], ["O", 0.775, 0.2773, 0.6448], ["O", 0.4694, 0.4965, 0.4919], ["Ho", 0.6373, 0.372, 0.6912], ["O", 0.6888, 0.2506, 0.9042], ["Ho", 0.6106, 0.16, 0.5357], ["O", 0.0814, 0.269, 0.7843], ["O", 0.209, 0.8542, 0.8326], ["O", 0.1779, 0.6756, 0.4742], ["Si", 0.6568, 0.6191, 0.9376], ["Ho", 0.0179, 0.3354, 0.8471], ["Ho", 0.3398, 0.4796, 0.6907], ["O", 0.4532, 0.21, 0.863], ["O", 0.3208, 0.9414, 0.7688], ["O", 0.7191, 0.4941, 0.6367], ["O", 0.8953, 0.3772, 0.9839], ["O", 0.9767, 0.6843, 0.8204], ["O", 0.649, 0.2, 0.7172], ["O", 0.5069, 0.8423, 0.5703], ["Ho", 0.5547, 0.6066, 0.7611], ["Ho", 0.7105, 0.3949, 0.8535], ["O", 0.2086, 0.4094, 0.7317], ["Si", 0.9289, 0.8885, 0.9225], ["O", 0.385, 0.3639, 0.8105], ["O", 0.8873, 0.4754, 0.8573], ["O", 0.0916, 0.4242, 0.4911], ["O", 0.6039, 0.5273, 0.9037], ["Ho", 0.4224, 0.843, 0.8172], ["O", 0.2794, 0.9112, 0.9372], ["O", 0.6781, 0.6586, 0.5498], ["O", 0.6142, 0.5328, 0.8192], ["O", 0.6307, 0.7555, 0.927], ["O", 0.2609, 0.2648, 0.6117], ["O", 0.8455, 0.2518, 0.8355], ["O", 0.0161, 0.2352, 0.9064], ["O", 0.6752, 0.2897, 0.4917], ["O", 0.5938, 0.7889, 0.7935], ["O", 0.4061, 0.7705, 0.9748], ["O", 0.4242, 0.875, 0.6764], ["Ho", 0.7378, 0.5073, 0.5155], ["O", 0.1803, 0.5364, 0.6596], ["O", 0.2846, 0.0017, 0.5751], ["O", 0.1395, 0.7854, 0.7589], ["O", 0.61, 0.2928, 0.8], ["O", 0.0048, 0.9554, 0.4942], ["O", 0.3554, 0.8593, 0.4658], ["O", 0.1706, 0.4916, 0.5654], ["O", 0.9949, 0.4585, 0.751], ["Ho", 0.0413, 0.4331, 0.6824], ["Si", 0.5868, 0.189, 0.9313], ["Ho", 0.0449, 0.1277, 0.7396], ["N", 0.4676, 0.1845, 0.5842], ["O", 0.8231, 0.8138, 0.7717], ["Ho", 0.4831, 0.0511, 0.7155], ["Ho", 0.4578, 0.559, 0.8589], ["Si", 0.4825, 0.3102, 0.7761], ["O", 0.7191, 0.5219, 0.7266], ["Si", 0.398, 0.2389, 0.6272], ["O", 0.5793, 0.7114, 0.6459], ["O", 0.8595, 0.8497, 0.6548], ["O", 0.8567, 0.395, 0.4652], ["O", 0.365, 0.6814, 0.6331], ["Ho", 0.4838, 0.8675, 0.9224], ["N", 0.8371, 0.9877, 0.9466], ["Ho", 0.9431, 0.6305, 0.8918], ["O", 0.3786, 0.6549, 0.8039], ["O", 0.8644, 0.1016, 0.7372], ["Si", 0.4937, 0.0762, 0.8591]]}, "structure_after_r2scan": {"lattice_angstrom": [[11.361, 0.0, 0.0], [0.0, 11.361, 0.0], [0.0, 0.0, 32.176]], "sites_fractional": [["Ge", 0.0291, 0.0235, 0.4458], ["Ge", 0.2286, 0.2434, 0.4462], ["Ge", 0.9592, 0.5009, 0.4599], ["Ge", 0.2536, 0.7624, 0.4363], ["Ge", 0.4772, 0.9714, 0.4525], ["Ge", 0.7436, 0.2834, 0.4448], ["Ge", 0.5122, 0.5245, 0.4412], ["Ge", 0.732, 0.736, 0.4387], ["Ge", 0.1176, 0.3785, 0.3989], ["Ge", 0.3753, 0.1234, 0.4035], ["Ge", 0.1233, 0.8858, 0.3961], ["Ge", 0.3754, 0.6297, 0.3956], ["Ge", 0.6163, 0.3813, 0.3956], ["Ge", 0.8707, 0.1315, 0.4062], ["Ge", 0.6117, 0.8756, 0.3984], ["Ge", 0.882, 0.6246, 0.3985], ["Ge", 0.9961, 0.2494, 0.3558], ["Ge", 0.2548, 0.0067, 0.354], ["Ge", 0.0024, 0.7522, 0.3538], ["Ge", 0.2475, 0.4975, 0.3544], ["Ge", 0.4956, 0.2461, 0.3547], ["Ge", 0.7494, 0.0023, 0.3574], ["Ge", 0.4997, 0.7511, 0.3518], ["Ge", 0.7517, 0.5011, 0.3538], ["Ge", 0.125, 0.125, 0.3089], ["Ge", 0.375, 0.375, 0.3089], ["Ge", 0.125, 0.625, 0.3089], ["Ge", 0.375, 0.875, 0.3089], ["Ge", 0.625, 0.125, 0.3089], ["Ge", 0.875, 0.375, 0.3089], ["Ge", 0.625, 0.625, 0.3089], ["Ge", 0.875, 0.875, 0.3089], ["Ge", 0.0, 0.0, 0.2648], ["Ge", 0.25, 0.25, 0.2648], ["Ge", 0.0, 0.5, 0.2648], ["Ge", 0.25, 0.75, 0.2648], ["Ge", 0.5, 0.0, 0.2648], ["Ge", 0.75, 0.25, 0.2648], ["Ge", 0.5, 0.5, 0.2648], ["Ge", 0.75, 0.75, 0.2648], ["Ge", 0.125, 0.375, 0.2207], ["Ge", 0.375, 0.125, 0.2207], ["Ge", 0.125, 0.875, 0.2207], ["Ge", 0.375, 0.625, 0.2207], ["Ge", 0.625, 0.375, 0.2207], ["Ge", 0.875, 0.125, 0.2207], ["Ge", 0.625, 0.875, 0.2207], ["Ge", 0.875, 0.625, 0.2207], ["Ge", 0.0, 0.25, 0.1765], ["Ge", 0.25, 0.0, 0.1765], ["Ge", 0.0, 0.75, 0.1765], ["Ge", 0.25, 0.5, 0.1765], ["Ge", 0.5, 0.25, 0.1765], ["Ge", 0.75, 0.0, 0.1765], ["Ge", 0.5, 0.75, 0.1765], ["Ge", 0.75, 0.5, 0.1765], ["Ge", 0.125, 0.125, 0.1324], ["Ge", 0.375, 0.375, 0.1324], ["Ge", 0.125, 0.625, 0.1324], ["Ge", 0.375, 0.875, 0.1324], ["Ge", 0.625, 0.125, 0.1324], ["Ge", 0.875, 0.375, 0.1324], ["Ge", 0.625, 0.625, 0.1324], ["Ge", 0.875, 0.875, 0.1324], ["Ge", 0.999, 0.0021, 0.086], ["Ge", 0.2542, 0.2428, 0.0867], ["Ge", 0.0006, 0.502, 0.0896], ["Ge", 0.246, 0.7581, 0.0895], ["Ge", 0.5001, 0.9952, 0.0846], ["Ge", 0.7461, 0.2539, 0.087], ["Ge", 0.5079, 0.4917, 0.0897], ["Ge", 0.7504, 0.7532, 0.0857], ["Ge", 0.1211, 0.371, 0.0475], ["Ge", 0.3656, 0.1093, 0.0374], ["Ge", 0.1264, 0.8784, 0.0401], ["Ge", 0.3741, 0.6208, 0.0549], ["Ge", 0.6359, 0.3869, 0.0384], ["Ge", 0.868, 0.1263, 0.043], ["Ge", 0.6302, 0.8743, 0.0369], ["Ge", 0.8804, 0.6251, 0.0436], ["Ge", 0.9825, 0.2691, 0.003], ["Ge", 0.2213, 0.9929, 0.9798], ["Ge", 0.0209, 0.7342, 0.9979], ["Ge", 0.2406, 0.516, 0.0099], ["Ge", 0.5146, 0.2337, 0.0045], ["Ge", 0.7424, 0.0242, 0.9895], ["Ge", 0.5014, 0.7148, 0.0067], ["Ge", 0.7905, 0.4958, 0.9917], ["Ho", 0.1795, 0.0226, 0.8788], ["O", 0.1184, 0.4636, 0.8097], ["O", 0.3306, 0.6485, 0.5487], ["O", 0.4351, 0.3455, 0.6521], ["O", 0.9016, 0.5782, 0.5069], ["O", 0.7924, 0.0155, 0.8316], ["O", 0.6376, 0.9698, 0.7428], ["Si", 0.1716, 0.8937, 0.7807], ["Ho", 0.156, 0.6511, 0.8172], ["O", 0.2096, 0.2082, 0.8551], ["O", 0.6326, 0.7457, 0.7198], ["Si", 0.0928, 0.394, 0.7671], ["O", 0.6461, 0.6088, 0.4566], ["Ho", 0.9112, 0.8748, 0.8227], ["O", 0.145, 0.6268, 0.986], ["O", 0.0596, 0.9829, 0.7863], ["O", 0.2062, 0.308, 0.9469], ["Ho", 0.2228, 0.7144, 0.9283], ["Ho", 0.1775, 0.6446, 0.603], ["Ho", 0.6739, 0.8636, 0.5371], ["Si", 0.938, 0.8593, 0.6163], ["O", 0.3329, 0.4824, 0.9664], ["O", 0.14, 0.1224, 0.4658], ["O", 0.7792, 0.3838, 0.5646], ["Ho", 0.8537, 0.5921, 0.7681], ["Ho", 0.255, 0.1772, 0.5497], ["O", 0.1195, 0.6273, 0.8827], ["O", 0.4144, 0.187, 0.7533], ["O", 0.3502, 0.1178, 0.658], ["O", 0.7457, 0.0454, 0.5525], ["O", 0.9076, 0.648, 0.7066], ["Ho", 0.9819, 0.762, 0.5142], ["Ho", 0.299, 0.8376, 0.5355], ["Ho", 0.1362, 0.1004, 0.6448], ["Si", 0.7903, 0.3915, 0.6158], ["Si", 0.6645, 0.8358, 0.7573], ["O", 0.3718, 0.9776, 0.8653], ["O", 0.9896, 0.9715, 0.885], ["N", 0.1394, 0.0836, 0.9459], ["Si", 0.433, 0.7361, 0.6677], ["O", 0.5477, 0.0289, 0.8184], ["O", 0.1262, 0.7769, 0.5531], ["O", 0.4086, 0.6366, 0.7035], ["Ho", 0.8306, 0.1177, 0.8847], ["Si", 0.0919, 0.2217, 0.9436], ["O", 0.0425, 0.7707, 0.6329], ["Ho", 0.9993, 0.3884, 0.5531], ["Si", 0.3248, 0.2933, 0.8518], ["Ho", 0.0118, 0.8074, 0.7009], ["O", 0.8546, 0.8009, 0.8847], ["O", 0.4717, 0.4127, 0.7383], ["O", 0.2808, 0.2992, 0.4938], ["O", 0.8837, 0.8378, 0.5687], ["Ho", 0.9346, 0.0506, 0.5507], ["O", 0.0494, 0.2311, 0.6801], ["Ho", 0.7452, 0.096, 0.6764], ["Ho", 0.4964, 0.6593, 0.5823], ["O", 0.0862, 0.9867, 0.6947], ["Ho", 0.7042, 0.1254, 0.7847], ["N", 0.011, 0.7885, 0.9456], ["N", 0.6256, 0.136, 0.977], ["O", 0.9866, 0.9972, 0.6121], ["N", 0.4579, 0.2701, 0.95], ["O", 0.9311, 0.425, 0.6195], ["O", 0.378, 0.7319, 0.8825], ["O", 0.7845, 0.8031, 0.4843], ["Ho", 0.442, 0.9813, 0.6156], ["Si", 0.3382, 0.3634, 0.9361], ["O", 0.5433, 0.0572, 0.9046], ["N", 0.3386, 0.4045, 0.8862], ["O", 0.5856, 0.0295, 0.6529], ["O", 0.0479, 0.2044, 0.5547], ["N", 0.5495, 0.0002, 0.4993], ["Ho", 0.7363, 0.6608, 0.6737], ["N", 0.7865, 0.575, 0.9434], ["Ho", 0.255, 0.5149, 0.5074], ["O", 0.5789, 0.5982, 0.9818], ["O", 0.7569, 0.2733, 0.6424], ["O", 0.4568, 0.4968, 0.4904], ["Ho", 0.6172, 0.3702, 0.6898], ["O", 0.6739, 0.2427, 0.9002], ["Ho", 0.6002, 0.1584, 0.5368], ["O", 0.0594, 0.2632, 0.7829], ["O", 0.1897, 0.8494, 0.8301], ["O", 0.1757, 0.6843, 0.4755], ["Si", 0.6424, 0.6143, 0.9345], ["Ho", 0.9941, 0.3323, 0.8445], ["Ho", 0.3225, 0.4673, 0.6912], ["O", 0.4381, 0.2058, 0.8608], ["O", 0.3022, 0.9346, 0.767], ["O", 0.7056, 0.4916, 0.6364], ["O", 0.8899, 0.3793, 0.9812], ["O", 0.9607, 0.6805, 0.8175], ["O", 0.6276, 0.1962, 0.7133], ["O", 0.4897, 0.8431, 0.5668], ["Ho", 0.5309, 0.6052, 0.7597], ["Ho", 0.6899, 0.3911, 0.851], ["O", 0.1856, 0.4022, 0.7296], ["Si", 0.9171, 0.8857, 0.9203], ["O", 0.3644, 0.3555, 0.8075], ["O", 0.8646, 0.4762, 0.8501], ["O", 0.0752, 0.4344, 0.4866], ["O", 0.5898, 0.5209, 0.9007], ["Ho", 0.4015, 0.8388, 0.8156], ["O", 0.2643, 0.9063, 0.934], ["O", 0.6587, 0.6601, 0.5477], ["O", 0.591, 0.5263, 0.8164], ["O", 0.6141, 0.7492, 0.9221], ["O", 0.2422, 0.2565, 0.6107], ["O", 0.8271, 0.2479, 0.833], ["O", 0.0004, 0.2352, 0.9041], ["O", 0.6597, 0.2846, 0.4909], ["O", 0.5719, 0.7852, 0.792], ["O", 0.3951, 0.7682, 0.9718], ["O", 0.4131, 0.8745, 0.6764], ["Ho", 0.7165, 0.5076, 0.5158], ["O", 0.1698, 0.523, 0.6563], ["O", 0.2671, 0.9978, 0.5718], ["O", 0.1244, 0.7758, 0.7561], ["O", 0.593, 0.2883, 0.797], ["O", 0.9938, 0.953, 0.4938], ["O", 0.3497, 0.864, 0.4664], ["O", 0.1495, 0.4916, 0.5624], ["O", 0.9708, 0.4479, 0.7467], ["Ho", 0.0278, 0.423, 0.6798], ["Si", 0.5735, 0.185, 0.9293], ["Ho", 0.0222, 0.1219, 0.7387], ["N", 0.4494, 0.1799, 0.5823], ["O", 0.8014, 0.8061, 0.77], ["Ho", 0.4721, 0.0481, 0.7134], ["Ho", 0.4415, 0.5573, 0.8577], ["Si", 0.4644, 0.3045, 0.7741], ["O", 0.6957, 0.5225, 0.7248], ["Si", 0.3804, 0.2326, 0.6258], ["O", 0.559, 0.7047, 0.644], ["O", 0.8425, 0.8498, 0.6542], ["O", 0.8398, 0.397, 0.4654], ["O", 0.3439, 0.7007, 0.629], ["Ho", 0.4677, 0.8622, 0.9197], ["N", 0.8231, 0.9856, 0.9433], ["Ho", 0.9262, 0.626, 0.8876], ["O", 0.3604, 0.65, 0.8017], ["O", 0.8431, 0.1009, 0.735], ["Si", 0.4781, 0.0717, 0.8577]]}, "definitions": "The barrier for holes is the channel's valence edge less the insulator's, and that for electrons is the insulator's conduction edge less the channel's. By our own rule, the glass's valence edge passes over one filled level for every 20 anions, which in oxides usually puts it 0.2 to 0.7 eV under the highest, and with nitrogen can put it further. Its conduction edge passes over up to as many empty levels that are spread over fewer than ten atoms.", "run_times": ["r²SCAN and HSE06 on the channel's crystal in our DFT code (8 atoms): 44 s on 16 vCPUs (Intel Xeon).", "melt, quench and vibrations of the glass with PET-MAD, 6 runs (103 atoms): 984 to 1,941 s each on 4 vCPUs (AMD EPYC, Intel Xeon).", "r²SCAN relaxation of the glass in our DFT code, 6 runs (103 atoms): 131 to 362 s each on 16 vCPUs (AMD EPYC, Intel Xeon).", "levels of the glass in our DFT code, once with HSE06 and twice with dielectric-dependent PBE0, 6 runs (103 atoms): 192 to 350 s each on 16 vCPUs (AMD EPYC, Intel Xeon).", "melt and quench of the insulator on the channel with PET-MAD, 10 runs (232 atoms): 513 to 1,157 s each on 16 vCPUs (AMD EPYC, Intel Xeon).", "r²SCAN relaxation of the stack in our DFT code, 10 runs (232 atoms): 349 to 1,801 s each on 16 vCPUs (AMD EPYC, Intel Xeon)."]}